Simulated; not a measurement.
{"formula": "CsLiRuF6", "space_group": "P312", "property": "relaxed structure and formation energy", "method": {"name": "r²SCAN", "program": "dft", "known_error": "On oxides and halides in our tests, it missed measured formation enthalpies by 0.07 eV per atom and volumes by 1% on average. Its competing phases and elements may have used any of our builds. Put on one zero, their energies agreed within 0.13 meV per atom in nine of ten, but about one magnetic run in fifty ended in another state."}, "notes": ["A learned potential took the relaxation's first steps, and DFT finished it. No distortion of lower symmetry was looked for, except any that an order of spins or orbitals brings, so the crystal may be unstable against one.", "The hull is built from a list of measured and predicted phases of these elements, in the same method. Most of those were relaxed by a learned potential and then loosely by DFT, which in a few left the potential's cell as it was.", "In our tests the cohesive energies of 22 transition metals missed by 0.4 eV per atom on average, and a compound carries its elements' errors in proportion.", "The formation energy is relative to bcc Cs, bcc Li, hcp Ru and F₂ molecules.", "Our list of phases has no other structure of this formula, so none was compared.", "The calculation leaves out spin–orbit coupling, which is strong on Ru, and can change or remove the moments, and with them the order and any gap.", "r²SCAN can choose the wrong magnetic order, or give one to a crystal that really has none."], "caution": "Some of these results are doubtful; see the notes after them.", "structure": {"cell": {"a": 5.287, "c": 6.569}, "sites": [["Cs", "1a", 0, 0, 0], ["Li", "1d", "1/3", "2/3", 0.5], ["Ru", "1f", "2/3", "1/3", 0.5], ["F", "6l", 0.3788, 0.0152, 0.6625]], "relaxed_in": "r²SCAN", "before_relaxation": {"source": "a calculated one from the Alexandria database", "space_group": "P312", "cell": {"a": 5.405, "c": 6.58}, "sites": [["Cs", "1a", 0, 0, 0], ["Li", "1d", "1/3", "2/3", 0.5], ["Ru", "1f", "2/3", "1/3", 0.5], ["F", "6l", 0.3827, 0.019, 0.6667]]}}, "values": {"formation_energy_eV_per_atom": -2.562, "energy_above_hull_meV_per_atom": 32, "cohesive_energy_eV_per_atom": 4.1, "band_gap_eV": 0.72, "gap_is_direct": false, "least_direct_gap_eV": 0.73, "density_g_per_cm3": 3.71, "volume_Å3_per_atom": 17.67, "magnetic_order": "ferromagnetic", "kind_of_order_is_decided_in_this_method": false, "net_moment_μB_per_formula_unit": 2.0, "dimensions_of_bonding": 3, "is_polar": false, "nearest_neighbours_Å": {"Ru–F": 1.93, "Li–F": 2.04, "Cs–F": 2.96}, "neighbours": {"Cs": "6 F at 2.96 Å", "Li": "6 F at 2.04 Å [LiF₆ octahedron, angles 77 to 95°]", "Ru": "6 F at 1.93 Å [RuF₆ octahedron, angles 82 to 94°]", "F": "1 Ru at 1.93 Å, 1 Li at 2.04 Å and 1 Cs at 2.96 Å"}, "shortest_distances_of_other_pairs_Å": {"Li–Ru": 3.05}, "lowest_mixture_of_other_formulas": [{"formula": "Cs2RuF6", "space_group": "P-3m1", "share_of_atoms": 0.5, "formation_energy_eV_per_atom": -2.616, "structure_is_by_analogy": true}, {"formula": "Li2RuF6", "space_group": "P4_2/mnm", "share_of_atoms": 0.5, "formation_energy_eV_per_atom": -2.573, "structure_is_from": "the Materials Project"}], "energy_above_that_mixture_meV_per_atom": 32}, "notes_on_the_results": {"notes": ["Another state ties with parallel spins, which are shown by convention.", "The lowest orders that were compared lie within 1 meV per magnetic atom of each other, so in this method the crystal would order only below about 10 K, if at all, unless other pairs of spins couple more strongly.", "Through its 6 F, Li shares edges with 3 Ru. Through its 6 F, Ru shares edges with 3 Li. That count leaves out Cs.", "The magnetic order is undecided, since the lowest states are too close to rank with confidence.", "The band gap is indirect, from a point near k = (0.66, −0.33, 0.12) to M. Both edges of the gap belong to the minority spin. The least direct gap within one spin lies at M. Here k is in the reciprocal axes of the conventional cell.", "Without a U, the gap in r²SCAN of a compound with moments on an open d shell can be several times too narrow."]}, "run_times": {"relaxation_and_ground_state": ["The learned potential PET-MAD, first guess at the structure, which DFT may not use (9 atoms): 16 s on 4 vCPUs (AMD EPYC).", "r²SCAN single point, 8 runs: from 10 s (9 atoms, 150 k-points, light settings) to 32 s (9 atoms, 288 k-points, spin-polarised) on 4 vCPUs (Intel Xeon), summing to 2.6 min.", "r²SCAN single point, 3 runs (18 atoms, spin-polarised): from 7 s (90 k-points, light settings) to 12 s (147 k-points) on 16 vCPUs, summing to 28 s.", "r²SCAN relaxation (9 atoms, 150 k-points, spin-polarised, 5 steps): 8 s on 16 vCPUs (Intel Xeon).", "r²SCAN single point with band energies (9 atoms, 294 k-points, bands at 97 k-points, spin-polarised): 14 s on 16 vCPUs (Intel Xeon).", "r²SCAN single point with band energies (9 atoms, 294 k-points, bands at 30 k-points, spin-polarised): 41 s on 4 vCPUs (Intel Xeon).", "Together these used 28 vCPU-minutes."]}}